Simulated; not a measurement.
{"formula": "MgCrP2O7", "space_group": "C2", "property": "surface energy and band edges", "of": {"face": "(2 0 -1)", "terminations": ["half a plane of O, with O at 0.71 Å and O at 1.11 Å beneath it as cut", "half a plane of O, with O at 0.71 Å and O at 1.11 Å beneath it as cut"]}, "method": {"name": "r²SCAN+U (U = 1 eV on Cr) on a slab", "program": "dft"}, "notes": ["The cut leaves half of one plane on each side, and a face that ends in a whole plane can have very different values.", "The slab's two sides end in the same planes, but their atoms may lie differently, so its energy and stress are their means, and any pair of numbers has one for each.", "In the slab, the orbitals that have a U started from the crystal's own filling. The free atoms were slightly shaken. The outer ions' other fillings weren't searched, and one may lie lower.", "The slab is bare and stoichiometric. A learned potential (PET-OMat) chose its cut and starting positions, from which r²SCAN+U relaxed it, with its middle held.", "The remaining notes are on the crystal's structure and ground state.", "In our tests on oxides, the gap in r²SCAN with a U missed measured ones by 0.5 eV on average, and was about as often too wide as too narrow.", "r²SCAN+U can choose the wrong magnetic order, or give one to a crystal that really has none."], "caution": "Some of these results are doubtful; see the notes after them.", "values": {"mean_surface_energy_J_per_m2": null, "ionisation_energy_eV": null, "electron_affinity_eV": null}, "structure": {"cell": {"a": 6.637, "b": 8.337, "c": 4.529, "beta": 105.02}, "sites": [["Mg", "2a", 0, 0, 0], ["Cr", "2a", 0, 0.3773, 0], ["P", "4c", 0.208, 0.677, 0.4098], ["O", "2b", 0, 0.6277, 0.5], ["O", "4c", 0.1268, 0.1865, 0.284], ["O", "4c", 0.1859, 0.8339, 0.2429], ["O", "4c", 0.2372, 0.5343, 0.2115]], "relaxed_in": "r²SCAN+U (U = 1 eV on Cr)", "starting_structure": "a calculated one from the Materials Project", "slab": {"atoms": 88, "thickness_A": 11.9, "surface_cell": {"a": 6.41, "b": 12.82, "gamma": 98.9}}}, "ground_state": {"method": "r²SCAN+U", "program": "dft", "energy_above_hull_meV_per_atom": 25, "magnetic_order": "antiferromagnetic", "kind_of_order_is_decided_in_this_method": false}, "notes_on_the_results": {"notes": ["The slab, or the cell that it's set against, may not have kept the crystal's state of spins and orbitals, since the slab has under a quarter of that cell's gap. So its figures are unreliable, and none is given as a value.", "The cut breaks 4.9 Mg–O (2.22 Å) and 2.5 P–O (1.59 Å) bonds per nm², besides 4.9 Cr–O (2.62 Å) contacts, for the two new faces together.", "The remaining notes are on the crystal's structure and ground state.", "Another structure of this formula, one from the Materials Project in space group P-1, lies 14 meV per atom below the crystal.", "The magnetic order is undecided, since the lowest states are too close to rank with confidence."], "on_the_method": {"known_error": "None applies, since it gives no value."}}, "run_times": {"this_property": ["The learned potential PET-OMat, first guess at the structure, which DFT may not use (22 atoms): 10 s on 4 vCPUs (Intel Xeon).", "The learned potential PET-OMat, screening and relaxations of candidate slabs, 6 runs: from 2.4 min (at most 96 atoms, 1 face) to 7.6 min (at most 96 atoms, 9 faces) on 16 vCPUs, summing to 28 min.", "r²SCAN+U single point, 26 runs (spin-polarised): from 12 s (22 atoms, 4×4×4 k-mesh) to 23 min (132 atoms, 45 k-points, cell with vacuum) on 16 vCPUs, summing to 98 min.", "r²SCAN+U relaxation in a fixed cell, 6 runs (spin-polarised): from 51 s (22 atoms, 72 k-points, 7 steps) to 6.6 min (110 atoms, 12 k-points, cell with vacuum, 7 steps) on 16 vCPUs (AMD EPYC), summing to 18 min.", "r²SCAN+U single point with band energies (110 atoms, 20 k-points, bands at 17 k-points, spin-polarised, cell with vacuum): 5.9 min on 16 vCPUs (AMD EPYC).", "r²SCAN+U single point with band energies (22 atoms, 36 k-points, bands at 1 k-point, spin-polarised): 17 s on 4 vCPUs (AMD EPYC).", "HSE06 single point with band energies (22 atoms, 36 k-points, bands at 2 k-points, spin-polarised): 44 s on 16 vCPUs (AMD EPYC).", "HSE06 single point, unfinished (66 atoms, 6 k-points, spin-polarised, cell with vacuum): 13 h on 16 vCPUs (AMD EPYC).", "Together these used 240 vCPU-hours.", "These runs were for 6 cuts of its faces together."]}}